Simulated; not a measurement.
{"formula": "CaCuCl3", "space_group": "C2/c", "property": "Bader charges", "method": {"name": "r²SCAN+rVV10, with Bader's analysis of the density", "program": "our DFT code", "known_error": "In our tests on over 100 crystals, our DFT code's and VASP's mean charges of an element differed by 0.01 e in the median, and by about 0.3 e at most, in perchlorates, where our DFT code's match a calculation with all the electrons."}, "notes": ["Sites are numbered by element in the order of the structure's list, and are given only where an element's atoms differ by 0.05 e or more.", "A Bader charge is not an oxidation state: in a salt it's usually smaller, and in an alloy it also counts how the atoms share the space.", "Our own script averages the atoms' charges, and gives any maximum of the density on a bond between two like atoms of a non-metal or metalloid to those atoms.", "The remaining notes are on the crystal's structure and ground state.", "r²SCAN binds monovalent Cu in halides too weakly against divalent Cu and the metal, by 0.3 to 0.5 eV for each Cu atom in our tests against measurement. So it makes the real CuCl, CuBr and CuI unstable, and halides with less Cu too stable.", "r²SCAN+rVV10 puts Cu's and Ag's filled d levels too high, so such a compound's gap is typically 1 to 2 eV too narrow, and can close."], "caution": "The crystal's structure or ground state is in some doubt; see the notes after the results.", "structure": {"cell": {"a": 11.924, "b": 11.736, "c": 6.937, "beta": 101.59}, "sites": [["Ca", "4e", 0, 0.0884, 0.25], ["Ca", "4e", 0, 0.7327, 0.25], ["Cu", "8f", 0.1137, 0.4175, 0.2835], ["Cl", "8f", 0.1201, 0.0883, 0.6283], ["Cl", "8f", 0.128, 0.2526, 0.1222], ["Cl", "8f", 0.1325, 0.4224, 0.612]], "relaxed_in": "r²SCAN+rVV10", "starting_structure": "a calculated one from the Alexandria database"}, "values": {"mean_charges_e": {"Ca": 1.59, "Cu": 0.61, "Cl": -0.74}, "charges_of_unlike_sites_e": {"Cl1": -0.8, "Cl2": -0.74, "Cl3": -0.68}, "mean_basin_volumes_Å3": {"Ca": 13.1, "Cu": 14.3, "Cl": 30.3}}, "ground_state": {"method": "r²SCAN+rVV10", "program": "our DFT code", "energy_above_hull_meV_per_atom": 43, "magnetic_order": "none"}, "notes_on_the_results": {"notes": ["The remaining notes are on the crystal's structure and ground state.", "The crystal's strongest bonds, judged by their lengths, formed layers before its relaxation, and now form a three-dimensional network."]}, "run_times": {"this_property": ["Our DFT code, r²SCAN+rVV10 single point with Bader charges (20 atoms, 96 k-points): 29 s on 16 vCPUs (Intel Xeon)."]}}